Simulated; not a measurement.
{"formula": "BiSbO4", "space_group": "Cmcm", "property": "orbital make-up of the electronic states", "method": {"name": "r²SCAN, with Löwdin's projections of the states", "program": "our DFT code", "known_error": "In our tests on 61 crystals, our DFT code and VASP agreed within 0.05 eV on a centre and 1 point on a share nine times in ten, but another choice of orbitals often changes a share by 10 to 60% of itself, and typically moves a centre by 0.1 eV, or by 0.3 for an early metal's d and 0.7 for a metal's p."}, "notes": ["Our DFT code projects the states on free atoms' orbitals, made orthogonal by Löwdin's method, and our own script averages over energy, so counts and shares are approximate.", "A shell's centre is the mean energy of the middle 80% of its filled states, over all its element's atoms, and its marks are the means around their 10% and 90% points. Its count includes its share of the bonds, so a formally empty shell has one too.", "What a shell has below the lowest energy that is counted, as in the 2s bands of N, O and F, is left out, so its count can be short.", "Energies are from the valence-band top, and states are counted down to −12 eV, or −17 for Bi 6s and Sb 5s. A shell may have gaps between its marks, so its centre is a mean and needn't be a level. Weight in a distant band can pull a mark far out, and the centre too.", "The shares of the highest filled and the lowest empty state are means over any states that are degenerate with them. Those within 0.3 eV can differ, since a flatter band nearby can outweigh that state.", "The rest of the states lies in shells that aren't named, such as most elements' outer s, or in no orbital, as between the atoms.", "These states are calculated without spin–orbit coupling, which would split Bi 6p and Sb 5p."], "caution": "The crystal's structure or ground state is in some doubt; see the notes after the results.", "values": {"filled_shells": {"Bi 6s": {"electrons_per_atom": 1.8, "centre_eV": -8.27, "lower_mark_eV": -10.1, "upper_mark_eV": -1.0}, "Bi 6p": {"electrons_per_atom": 1.3, "centre_eV": -3.64, "lower_mark_eV": -5.3, "upper_mark_eV": -1.4}, "Sb 5s": {"electrons_per_atom": 0.6, "centre_eV": -8.54, "lower_mark_eV": -10.4, "upper_mark_eV": -5.1}, "Sb 5p": {"electrons_per_atom": 1.0, "centre_eV": -5.07, "lower_mark_eV": -7.4, "upper_mark_eV": -2.5}, "O 2p": {"electrons_per_atom": 5.1, "centre_eV": -2.53, "lower_mark_eV": -6.4, "upper_mark_eV": -0.6}}, "shares_within_0.3_eV_of_the_valence_band_top_percent": {"O 2p": 94, "Bi 6s": 3, "Bi 6p": 1, "the rest": 1}, "shares_within_0.3_eV_of_the_conduction_band_bottom_percent": {"Sb 5s": 45, "O 2p": 26, "Bi 6p": 10, "Sb 5p": 1, "Bi 6s": 1, "the rest": 18}, "shares_of_the_highest_filled_state_percent": {"O 2p": 94, "Bi 6s": 3, "Bi 6p": 1, "the rest": 1}, "shares_of_the_lowest_empty_state_percent": {"Sb 5s": 48, "O 2p": 26, "Bi 6p": 8, "Bi 6s": 1, "the rest": 17}}, "structure": {"cell": {"a": 3.937, "b": 14.983, "c": 5.556}, "sites": [["Bi", "4c", 0, 0.3125, 0.25], ["Sb", "4c", 0, 0.0873, 0.25], ["O", "4a", 0, 0, 0], ["O", "4c", 0, 0.6028, 0.25], ["O", "8f", 0, 0.1891, 0.0123]], "relaxed_in": "r²SCAN", "starting_structure": "a calculated one from the Open Quantum Materials Database"}, "ground_state": {"method": "r²SCAN", "program": "our DFT code", "energy_above_hull_meV_per_atom": 82, "magnetic_order": "none"}, "notes_on_the_results": {"notes": ["The remaining notes are on the crystal's structure and ground state.", "The crystal lies 82 meV per atom above another structure of this formula, a measured one (COD 1558107) in space group C2/c.", "Without spin–orbit coupling, a wide gap in r²SCAN of an oxide of Bi is typically within about 10% of the measured edge of absorption."]}, "run_times": {"this_property": ["Our DFT code, r²SCAN single point with density of states (12 atoms, 245 k-points, 2,250-point k-mesh for the density of states): 16 s on 16 vCPUs (AMD EPYC)."]}}